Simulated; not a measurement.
{"formula": "Ag8GeS6", "space_group": "Pna2_1", "property": "relaxed structure and ground state", "method": {"name": "SCAN", "program": "VASP 6.6.1", "in_general": "The crystal is relaxed with density functional theory in VASP, a plane-wave PAW code, using SCAN, a meta-GGA functional, with spin. DFT starts from a learned potential's guess (PET-MAD or PET-OMat) where that lies near the starting structure, and from the starting structure too where the guess goes far. A few collinear magnetic orders are tried wherever a moment survives, and the relaxation keeps the starting symmetry unless such an order lowers it. All this is at 0 K, for perfectly ordered crystals, without zero-point energy, spin–orbit coupling, a Hubbard U or long-range dispersion forces. VASP gives the energies, forces and stresses, and our own optimiser moves the atoms and the cell, with the stress corrected for the finite cutoff."}, "values": {"volume_Å3_per_atom": 19.96, "density_g_per_cm3": 6.26, "formation_energy_eV_per_atom": -0.199, "band_gap_eV": 0.92, "least_direct_gap_eV": 0.92, "magnetic_order": "none"}, "structure": {"cell": {"a": 15.137, "b": 7.482, "c": 10.572}, "sites": [["Ag", "4a", 0.0138, 0.0211, 0], ["Ag", "4a", 0.0591, 0.2368, 0.2221], ["Ag", "4a", 0.0679, 0.5737, 0.9016], ["Ag", "4a", 0.0923, 0.6105, 0.5819], ["Ag", "4a", 0.1319, 0.276, 0.7551], ["Ag", "4a", 0.2245, 0.0099, 0.9737], ["Ag", "4a", 0.2316, 0.8773, 0.5759], ["Ag", "4a", 0.2404, 0.6372, 0.7935], ["Ge", "4a", 0.1235, 0.7345, 0.2353], ["S", "4a", 0.0041, 0.7295, 0.1129], ["S", "4a", 0.1142, 0.8284, 0.7542], ["S", "4a", 0.1203, 0.2727, -0.0083], ["S", "4a", 0.1211, 0.4969, 0.3625], ["S", "4a", 0.1277, 0.9761, 0.3597], ["S", "4a", 0.2411, 0.7295, 0.1104]], "relaxed_in": "SCAN", "starting_structure": "a measured one from the Crystallography Open Database", "before_relaxation": {"space_group": "Pna2_1", "cell": {"a": 15.149, "b": 7.476, "c": 10.589}, "sites": [["Ag", "4a", 0.0169, 0.0104, 0], ["Ag", "4a", 0.0622, 0.2257, 0.2348], ["Ag", "4a", 0.0677, 0.5617, 0.9165], ["Ag", "4a", 0.0813, 0.5908, 0.5939], ["Ag", "4a", 0.127, 0.2231, 0.7741], ["Ag", "4a", 0.2237, 0, 0.9797], ["Ag", "4a", 0.2273, 0.8842, 0.5822], ["Ag", "4a", 0.2412, 0.6277, 0.8034], ["Ge", "4a", 0.1243, 0.7285, 0.2495], ["S", "4a", 0.0046, 0.73, 0.1295], ["S", "4a", 0.1136, 0.8131, 0.763], ["S", "4a", 0.1224, 0.2668, 0.009], ["S", "4a", 0.1225, 0.49, 0.3725], ["S", "4a", 0.1274, 0.9684, 0.3741], ["S", "4a", 0.2418, 0.7335, 0.1275]]}}, "measured": ["Measured at an unlisted temperature: a = 15.149 Å, b = 7.476 Å and c = 10.589 Å (Eulenberger, Monatshefte für Chemie - Chemical Monthly, 1977; COD 9009692). The relaxed volume is 0.2% smaller. In the measured cell, the relaxed fractional coordinates put the farthest atom 0.41 Å from its measured place. One Ag atom's 3 nearest Ag in the measured crystal lie at a mean of 3.10 Å, and in the relaxed one the same atoms lie at a mean of 2.95 Å. Either the calculation or the measurement may be at fault, since published coordinates are often much less sure than the cell."], "notes_on_the_results": {"notes": ["Relaxed Ag₈GeS₆: space group Pna2_1, 60 atoms in the primitive cell, 19.96 Å³ per atom, 6.26 g/cm³", "Neighbours: Ag1 and Ag6 have 4 S (3 at 2.48 to 2.62 and 1 at 3.16 to 3.34 Å) and 3 Ag at 2.93 to 3.31 Å [AgS₄, with angles of 86 to 136°; more S from 3.50 Å]. Ag2 has 4 S (2 at 2.62, 1 at 2.65 and 1 at 2.69 Å) and 4 Ag at 2.93 to 3.22 Å [AgS₄ tetrahedron, angles 95 to 119°]. Ag3 and Ag7 have 4 S at 2.54 to 2.94 Å and 3 Ag at 2.88 to 3.05 Å [AgS₄, with angles of 81 to 144°]. Ag4 has 3 S (1 at 2.47, 1 at 2.51 and 1 at 2.95 Å, the nearest two 152° apart) and 5 Ag at 2.90 to 3.17 Å [1 more S at 3.47 Å]. Ag5 has 4 S (3 at 2.48 to 2.55 and 1 at 3.36 Å) and 4 Ag at 2.88 to 3.36 Å. Ag8 has 2 S at 2.42 and 2.43 Å (171° apart) and 5 Ag at 2.89 to 3.22 Å. Ge has 4 S (2 at 2.22, 1 at 2.23 and 1 at 2.24 Å) [GeS₄ tetrahedron]. S1 and S5 have 1 Ge at 2.22 to 2.24 Å and 4 Ag at 2.43 to 2.95 Å. S2 has 8 Ag (5 at 2.42 to 2.69 and 3 at 3.16 to 3.36 Å). S3 has 6 Ag at 2.48 to 2.62 Å. S4 has 1 Ge at 2.23 Å and 4 Ag (1 at 2.51, 2 at 2.62 and 1 at 2.94 Å). S6 has 1 Ge at 2.22 Å and 3 Ag (1 at 2.48, 1 at 2.56 and 1 at 2.69 Å). The shortest Ag–Ge distance is 3.68 Å.", "DFT ends in this structure both from the starting structure and from a learned potential's guess.", "Formation energy: −0.199 eV per atom, from fcc Ag (space group Fm-3m), Ge (space group Fd-3m) and orthorhombic S₈ (space group Fddd).", "Magnetism: no moments survive from a start with parallel spins.", "Band gap (SCAN): 0.92 eV, direct, at Γ."]}, "run_times": {"this_calculation": ["The learned potential PET-MAD, first guess at the structure, which DFT may not use (60 atoms): 21 s on 4 vCPUs (AMD EPYC).", "VASP, SCAN single point, 4 runs (60 atoms): from 20 min (4 k-points, spin-polarised, light settings) to 2.7 h (32 k-points) on 16 vCPUs, summing to 5.2 h.", "VASP, SCAN single point (60 atoms, 32 k-points): 68 min on 32 vCPUs (AMD EPYC).", "The learned potential PET-OMat, finite-difference Hessian to precondition DFT's relaxation, 2 runs (60 atoms): 24 s each on 4 vCPUs (AMD EPYC).", "VASP, SCAN relaxation, 2 runs (60 atoms): 74 min (12 k-points, 5 steps) and 2.2 h (4 k-points, 8 steps) on 32 vCPUs.", "VASP, SCAN single point with band energies (60 atoms, 16 k-points, bands at 62 k-points): 2.7 h on 32 vCPUs (AMD EPYC).", "Together these used 318 vCPU-hours."]}}